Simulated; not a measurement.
{"formula": "C14H13NO3S", "space_group": "P-1", "property": "effective masses", "method": {"name": "r²SCAN+rVV10 without spin–orbit coupling or phonons, as the bare bands' conductivity masses, averaged over each edge's carriers at 300 K", "program": "The DFT code and BoltzTraP2 26.3.1"}, "notes": ["A carrier's mass is the harmonic mean over directions.", "The distance to the next band is the least at one k-point, among the states within 0.1 eV of the edge.", "A density-of-states mass gives the effective density of states at 300 K, and can lie under the conductivity mass where a band isn't parabolic.", "Values are capped at 50 mₑ. A heavier mass is only rough, and the interpolation's noise can make it far too light.", "Coordinates of k are in the reciprocal axes of the conventional cell.", "The remaining notes are on the crystal's structure and ground state.", "In a crystal of molecules, the gap in r²SCAN+rVV10 was typically 35 to 45% narrower than by G₀W₀ in our tests."], "caution": "Some of these results are doubtful; see the notes after them.", "structure": {"cell": {"a": 7.843, "b": 8.469, "c": 9.973, "alpha": 88.23, "beta": 66.68, "gamma": 84.33}, "sites": [["C", "2i", 0.0448, 0.0526, 0.3279], ["C", "2i", 0.0707, 0.2062, 0.3558], ["C", "2i", 0.0791, 0.6793, 0.5816], ["C", "2i", 0.1362, 0.9865, 0.6361], ["C", "2i", 0.12, 0.8101, 0.9983], ["C", "2i", 0.1756, 0.6711, 0.074], ["C", "2i", 0.2586, 0.72, 0.5457], ["C", "2i", 0.2423, 0.5181, 0.9951], ["C", "2i", 0.2396, 0.5034, 0.8565], ["C", "2i", 0.2868, 0.8734, 0.5737], ["C", "2i", 0.312, 0.3846, 0.0539], ["C", "2i", 0.3009, 0.3632, 0.7773], ["C", "2i", 0.3696, 0.2333, 0.8362], ["C", "2i", 0.3755, 0.2433, 0.9728], ["H", "2i", 0.0095, 0.7847, 0.9637], ["H", "2i", 0.0571, 0.559, 0.563], ["H", "2i", 0.0713, 0.9112, 0.0728], ["H", "2i", 0.1573, 0.1066, 0.6566], ["H", "2i", 0.1624, 0.9641, 0.2814], ["H", "2i", 0.1883, 0.6047, 0.81], ["H", "2i", 0.2394, 0.8392, 0.9004], ["H", "2i", 0.296, 0.3555, 0.6706], ["H", "2i", 0.2675, 0.5138, 0.2336], ["H", "2i", 0.3758, 0.6315, 0.498], ["H", "2i", 0.4275, 0.9024, 0.5485], ["H", "2i", 0.4214, 0.1228, 0.7755], ["H", "2i", 0.4324, 0.1426, 0.0163], ["O", "2i", 0.1677, 0.6888, 0.199], ["O", "2i", 0.3023, 0.3421, 0.435], ["O", "2i", 0.4291, 0.1277, 0.247], ["N", "2i", 0.3227, 0.4021, 0.1892], ["S", "2i", 0.2971, 0.2622, 0.3115]], "relaxed_in": "r²SCAN+rVV10", "starting_structure": "a measured one from the Crystallography Open Database"}, "values": {"electron_mass_mₑ": 4.8, "electron_masses_by_direction_mₑ": {"along a": 1.9, "at 2° from the normal to the ac plane": 11, "at 3° from the normal to the ab plane": "over 50"}, "electron_density_of_states_mass_mₑ": 6.4, "effective_density_of_conduction_states_at_300_K_per_cm3": 4e+20, "conduction_bottom_at": "Γ", "distance_to_the_next_conduction_band_eV": 0.38, "hole_mass_mₑ": 25, "hole_masses_by_direction_mₑ": {"at 8° from a": 16, "at 8° from the normal to the ac plane": 19, "normal to the ab plane": "over 50"}, "hole_density_of_states_mass_mₑ": 11, "effective_density_of_valence_states_at_300_K_per_cm3": 9.8e+20, "valence_top_at": "zone-boundary point k = (0.5, 0.5, 0)", "distance_to_the_next_valence_band_eV": 0.07}, "ground_state": {"method": "r²SCAN+rVV10", "program": "dft", "energy_above_hull_meV_per_atom": 215, "magnetic_order": "none"}, "notes_on_the_results": {"notes": ["Electrons, whose edge lies at Γ: 1.90 mₑ along a, 11.0 at 2° from the normal to the ac plane and 120 at 3° from the normal to the ab plane, with a harmonic mean of 4.80. Their density-of-states mass, with all bands and valleys, is 6.38 mₑ. At the edge's own wavevector, the next band lies 0.58 eV higher. Among the states within 0.1 eV of the edge, that vertical distance falls to about 0.38 eV.", "Holes, whose edge lies at the zone-boundary point k = (0.5, 0.5, 0): 16.5 mₑ at 8° from a, 18.8 at 8° from the normal to the ac plane and 220 normal to the ab plane, with a harmonic mean of 25.3. Their density-of-states mass, with all bands and valleys, is 11.5 mₑ. At the edge's own wavevector, the next band lies 0.16 eV lower. Among the states within 0.1 eV of the edge, that vertical distance falls to about 0.07 eV.", "HSE06 puts the conduction bottom at zone-boundary point k = (0, 0, 0.5), so the electrons' masses may differ from these.", "The remaining notes are on the crystal's structure and ground state.", "Its volume ends 6% smaller than in the measured structure from which it began. The calculation leaves out thermal and zero-point expansion."], "on_the_method": {"known_error": "We have no test on crystals of molecules or on bands as narrow as its electrons' and holes', whose masses depend strongly on the functional, and whose real carriers often hop as small polarons."}}, "run_times": {"this_property": ["r²SCAN+rVV10 single point with band energies, 5 runs (64 atoms, 3×3×3 k-mesh): from 6 s (bands at 1 k-point) to 1.9 min (bands at 305 k-points) on 16 vCPUs, summing to 4.2 min.", "BoltzTraP2, band interpolation and Boltzmann transport (64 atoms, 5 bands, 316 irreducible k-points): 2 s on 4 vCPUs (AMD EPYC).", "Together these used 67 vCPU-minutes."]}}